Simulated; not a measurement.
{"formula": "YbIrF6", "space_group": "Fm-3m", "property": "band gap", "method": {"name": "HSE06, without phonons or spin–orbit coupling", "program": "dft", "known_error": "We have no test on such magnets, and in our tests on 44 magnetic insulators of 3d metals HSE06 missed the measured gap by 0.7 eV on average."}, "notes": ["The least direct gap is taken within one spin.", "HSE06's band edges were sought on its k-mesh, at points where the ground state's bands lie at or near their edges, and where its own levels pointed to a narrower gap. So a place that symmetry doesn't fix is usually taken from those bands, and is only rough.", "HSE06 with spin–orbit coupling isn't set up here for magnets.", "Spin–orbit coupling, which is left out, splits a partly filled f shell, and may change this gap markedly.", "Coordinates of k are in the reciprocal axes of the conventional cell.", "The remaining notes are on the crystal's structure and ground state.", "r²SCAN binds trivalent Yb too weakly, by about 0.6 eV for each Yb atom beyond its usual error, and divalent YbCl₂ by 0.4, in our tests against measurement. It also puts Yb's filled 4f levels too high, which narrows the gap of a compound of divalent Yb or closes it.", "The ground state's two gaps alone don't show whether spin–orbit coupling has inverted the bands.", "r²SCAN can choose the wrong magnetic order, or give one to a crystal that really has none."], "caution": "The crystal's structure or ground state is in some doubt; see the notes after the results.", "structure": {"cell": {"a": 8.28}, "sites": [["Yb", "4a", 0, 0, 0], ["Ir", "4b", 0.5, 0.5, 0.5], ["F", "24e", 0.2599, 0, 0]], "relaxed_in": "r²SCAN", "starting_structure": "a calculated one from the Alexandria database"}, "values": {"band_gap_eV": 2.63, "gap_type": "indirect", "valence_top_at": "X", "conduction_bottom_at": "L", "least_direct_gap_eV": 2.67, "least_direct_gap_at": "near k = (0.92, 0.42, 0.08)", "band_gap_with_spin_orbit_eV": null, "sizes_of_the_largest_moments_within_atomic_spheres_μB": {"Yb": 0.99}}, "ground_state": {"method": "r²SCAN", "program": "dft", "energy_above_hull_meV_per_atom": 60, "band_gap_eV": 0.09, "band_gap_with_spin_orbit_eV": 0.06, "magnetic_order": "ferromagnetic", "kind_of_order_is_decided_in_this_method": false}, "notes_on_the_results": {"notes": ["Both edges belong to the minority spin.", "The remaining notes are on the crystal's structure and ground state.", "The magnetic order is undecided, since the lowest states are too close to rank with confidence.", "A distortion to a lower symmetry strains the crystal by up to 0.5% and shifts atoms by up to 0.01 Å, which is averaged out in the structure that is given."]}, "run_times": {"this_property": ["HSE06 single point with band energies, 2 runs (8 atoms, 4×4×4 k-mesh, spin-polarised): 44 s (bands at 2 k-points) and 1.9 min (bands at 7 k-points) on 16 vCPUs."]}}